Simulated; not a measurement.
{"formula": "Al2SiO5", "space_group": "Pnma", "property": "Seebeck coefficient against doping and temperature", "of": {"carriers": "holes"}, "method": {"name": "Boltzmann equation at a constant relaxation time, on r²SCAN's bands with spin–orbit coupling", "program": "The DFT code and BoltzTraP2 26.3.1"}, "notes": ["BoltzTraP2 interpolated the bands from 180 k-points that symmetry leaves distinct, and misses further points near the edges by about 2 meV.", "Each mass is that of one parabolic band with as many holes and the same conductivity or Seebeck coefficient.", "The values without an axis are for grains of all orientations side by side.", "While one sign of carrier conducts, the coefficient depends on how the relaxation time changes with energy, and not on its length. The second set of values has scattering in proportion to the density of states, which in doped crystals missed measurements by more, nearly always falling short, and sometimes had the wrong sign.", "Doping only moves the Fermi level in the static crystal's bands, which is crude at 10²¹ per cm³. Phonon drag and polarons are left out, and whether the crystal can be so doped or so heated isn't calculated.", "The remaining notes are on the crystal's structure and ground state.", "The gap in r²SCAN is typically 20 to 30% too narrow, by our tests."], "caution": "Some of these results are doubtful; see the notes after them.", "structure": {"cell": {"a": 7.68, "b": 5.767, "c": 7.499}, "sites": [["Al", "4a", 0, 0, 0], ["Al", "4c", 0.1549, 0.25, 0.3575], ["Si", "4c", 0.3403, 0.25, 0.8464], ["O", "4c", 0.0017, 0.25, 0.5231], ["O", "4c", 0.0665, 0.25, 0.1431], ["O", "4c", 0.4091, 0.25, 0.6399], ["O", "8d", 0.2227, 0.0143, 0.8742]], "relaxed_in": "r²SCAN", "starting_structure": "a measured one from the Crystallography Open Database"}, "values": {"net_doping_per_cm3": [1e+18, 1e+19, 1e+20, 1e+21], "seebeck_coefficient_microvolt_per_K": {"300 K": [730, 532, 334, 148], "600 K": [807, 608, 410, 216], "900 K": [846, 648, 449, 252]}, "seebeck_coefficient_with_scattering_by_density_of_states_microvolt_per_K": {"300 K": [676, 478, 282, 104], "600 K": [762, 564, 366, 174], "900 K": [813, 614, 416, 221]}, "seebeck_coefficient_by_axis_microvolt_per_K": {"a": {"300 K": [733, 535, 338, 148], "600 K": [792, 593, 395, 196], "900 K": [822, 623, 425, 226]}, "b": {"300 K": [739, 540, 344, 167], "600 K": [846, 648, 450, 258], "900 K": [883, 685, 487, 289]}, "c": {"300 K": [723, 524, 327, 136], "600 K": [787, 589, 391, 194], "900 K": [825, 627, 428, 231]}}, "conductivity_over_relaxation_time_1e18_per_ohm_m_s": {"300 K": [0.0079, 0.079, 0.78, 6.8], "600 K": [0.0053, 0.053, 0.53, 4.9], "900 K": [0.004, 0.04, 0.39, 3.7]}, "conductivity_over_relaxation_time_by_axis_1e18_per_ohm_m_s": {"a": {"300 K": [0.0072, 0.072, 0.71, 6.4], "600 K": [0.0046, 0.046, 0.46, 4.2], "900 K": [0.0031, 0.031, 0.31, 2.9]}, "b": {"300 K": [0.0059, 0.059, 0.58, 5.2], "600 K": [0.0049, 0.049, 0.49, 4.8], "900 K": [0.0044, 0.044, 0.44, 4.3]}, "c": {"300 K": [0.011, 0.11, 1.0, 8.8], "600 K": [0.0064, 0.064, 0.63, 5.6], "900 K": [0.0043, 0.043, 0.43, 3.9]}}, "fermi_level_below_the_valence_band_top_eV": {"300 K": [-0.16, -0.1, -0.04, 0.03], "600 K": [-0.38, -0.26, -0.14, -0.02], "900 K": [-0.63, -0.45, -0.27, -0.08]}, "conductivity_mass_in_electron_masses": {"300 K": [3.6, 3.6, 3.6, 4.1], "600 K": [5.3, 5.3, 5.4, 5.8], "900 K": [7.1, 7.1, 7.2, 7.6]}, "seebeck_mass_in_electron_masses": {"300 K": [6.2, 6.2, 6.2, 6.0], "600 K": [5.7, 5.7, 5.6, 5.5], "900 K": [5.1, 5.1, 5.1, 5.0]}, "highest_power_factor_over_relaxation_time_1e10_W_per_m_K2_s": {"300 K": 15, "600 K": 23, "900 K": 24}, "doping_at_that_power_factor_per_cm3": {"300 K": 7e+20, "600 K": 1e+21, "900 K": 1e+21}, "seebeck_coefficient_at_that_power_factor_microvolt_per_K": {"300 K": 171, "600 K": 216, "900 K": 252}, "gap_of_these_bands_eV": 5.96}, "ground_state": {"method": "r²SCAN", "program": "dft", "energy_above_hull_meV_per_atom": 0, "magnetic_order": "none"}, "notes_on_the_results": {"notes": ["The bands have a gap of 5.96 eV, against a gap of 5.96 eV without spin–orbit coupling.", "Within 0.3 eV of their top, the valence bands have maxima at a point near k = (0, 0.22, 0.31) (4 valleys), at the zone-boundary point k = (0, 0.5, 0.5) (one valley, 0.14 eV lower) and at the zone-boundary point k = (0, 0, 0.5) (one valley, shared by 2 bands, 0.17 eV lower). Here k is in the reciprocal axes of the conventional cell. Valleys with a barrier of under 15 meV between them count as one.", "The highest power factor is sought among the dopings of 10¹⁷ to 10²¹ per cm³ that give the coefficient the carriers' own sign, and leave the Fermi level within 0.5 eV of the gap. At 600 and 900 K it is still rising at one of those limits."], "on_the_method": {"known_error": "In our only tests with gaps over 1 eV in r²SCAN, on three oxides and TiCoSb, whose gaps reach 2.2 eV, it fell short of all 14 measured coefficients, typically by a third."}}, "run_times": {"this_property": ["r²SCAN+SOC single point with band energies, 3 runs (32 atoms, 36 k-points): from 27 s (bands at 30 k-points) to 54 s (bands at 123 k-points) on 16 vCPUs (AMD EPYC), summing to 2.0 min.", "BoltzTraP2, band interpolation and Boltzmann transport (32 atoms, 14 bands, 180 irreducible k-points): 8 s on 4 vCPUs (Intel Xeon).", "BoltzTraP2, band interpolation and search for valleys (32 atoms, 14 bands, 180 irreducible k-points): 3 s on 4 vCPUs (Intel Xeon).", "Together these used 34 vCPU-minutes."]}}